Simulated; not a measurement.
{"formula": "YSc2AlO", "space_group": "P4/mmm", "property": "Bader charges", "method": {"name": "r²SCAN, with Bader's analysis of the density", "program": "our DFT code", "known_error": "In our tests on over 100 crystals, our DFT code's and VASP's mean charges of an element differed by 0.01 e in the median, and by about 0.3 e at most, in perchlorates, where our DFT code's match a calculation with all the electrons."}, "notes": ["A Bader charge is not an oxidation state: in a salt it's usually smaller, and in an alloy it also counts how the atoms share the space.", "Our own script averages the atoms' charges, and gives any maximum of the density on a bond between two like atoms of a non-metal or metalloid to those atoms.", "Electrons between the atoms, as in an electride, count as an atom's unless the density has a maximum there."], "structure": {"cell": {"a": 4.407, "c": 4.688}, "sites": [["Y", "1a", 0, 0, 0], ["Sc", "2e", 0, 0.5, 0.5], ["Al", "1c", 0.5, 0.5, 0], ["O", "1b", 0, 0, 0.5]], "relaxed_in": "r²SCAN", "starting_structure": "a calculated one from the Alexandria database"}, "values": {"mean_charges_e": {"Y": 1.33, "Sc": 1.28, "Al": -2.28, "O": -1.6}, "mean_basin_volumes_Å3": {"Y": 16.6, "Sc": 13.3, "Al": 35.8, "O": 12.2}}, "ground_state": {"method": "r²SCAN", "program": "our DFT code", "energy_above_hull_meV_per_atom": 27, "magnetic_order": "none"}, "run_times": {"this_property": ["Our DFT code, r²SCAN single point with Bader charges (5 atoms, 896 k-points): 9 s on 4 vCPUs (AMD EPYC)."]}}